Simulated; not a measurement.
{"formula": "Ag2HgGeTe2S2", "space_group": "C2", "property": "point defect", "of": {"defect": "S vacancy"}, "method": {"name": "DD-RSH-CAM supercell at one k-point, with the atoms held where r²SCAN+rVV10 left them after a search in PBEsol, and corrected for its size", "program": "VASP 6.6.1, with our DFT code for the band gap and the permittivities, and pydefect 0.10.1 for the correction", "known_error": "Seven anion vacancies' levels were 0.2 eV from measured ones on average."}, "notes": ["Those differ slightly, which adds to the error of any difference between the runs, and can by itself fail a check.", "Charges from +2 to 0 were calculated, in a supercell of 48 atoms whose images lie 11.2 Å apart. There, at one mean-value k-point, away from Γ, VASP relaxed seven defect structures with PBEsol, and then, with r²SCAN+rVV10, the best at each charge that the defect held. A relaxation stops, often at its first step in the second functional, once it is predicted to gain under 4 meV more in the first or 8 meV in the second, and that gain is counted. One that runs out of steps may have up to 50 meV left. The size correction (after Kumagai and Oba) uses a static permittivity of 12.4 to 16.5 by axis, from our DFT code's perturbation theory with r²SCAN. That functional gives this crystal a direct gap of only 0.45 eV, so the permittivity is a rough one, from a coarse k-mesh that avoids the points of high symmetry.", "The remaining notes are on the crystal's structure and ground state.", "r²SCAN+rVV10 puts Cu's and Ag's filled d levels too high, so such a compound's gap is typically 0.6 to 1.1 eV too narrow, and can close.", "With spin–orbit coupling a gap in r²SCAN+rVV10 is usually too narrow, so it needn't be nearer the real one than the gap without."], "caution": "Some of these results are doubtful; see the notes after them.", "structure": {"cell": {"a": 13.286, "b": 5.929, "c": 5.912, "beta": 114.69}, "sites": [["Ag", "4c", 0.245, 0, 0.3191], ["Hg", "2a", 0, 0.4226, 0], ["Ge", "2b", 0, 0.9197, 0.5], ["Te", "4c", 0.139, 0.1829, 0.8427], ["S", "4c", 0.1063, 0.7268, 0.3582]], "relaxed_in": "r²SCAN+rVV10", "starting_structure": "a calculated one from the Open Quantum Materials Database"}, "values": {"host_band_gap_eV": 1.01, "stable_charges": [0], "further_charges_may_be_stable": true, "transition_levels": []}, "ground_state": {"method": "r²SCAN+rVV10", "program": "our DFT code", "energy_above_hull_meV_per_atom": 47, "magnetic_order": "none"}, "notes_on_the_results": {"notes": ["VASP then ran DD-RSH-CAM on two of the defect's structures and on the perfect cell, with the atoms held. Those are the states that were stable in r²SCAN or might become so, and the hybrid hasn't tested any other charge. The valence-band top is the perfect cell's highest level, moved by r²SCAN's step from its k-point to the true top, and the gap of 1.0 eV is DD-RSH-CAM's by our DFT code. These values leave out spin–orbit coupling, which narrows the ground state's gap by 0.11 eV. DD-RSH-CAM's share of exact exchange falls from 100% at short range to 10% at long range, which is the inverse of the crystal's electronic permittivity, and is half way between at 0.4 Å.", "The defect is neutral at every Fermi level, with no level found in the gap. No positive state was found to be stable in the gap (though the crossing (+1/0) lies only 0.12 eV inside the valence band). No negative state was found to be stable in the gap.", "Counting from the valence-band top, the study from r²SCAN+rVV10's energies, in HSE06's gap of 0.9 eV, has no level in the gap.", "At a charge of 0, its nearest Ge (at first 2.24 Å away) moves about 0.5 Å inwards, its 2 nearest Ag (at first 2.49 to 2.53 Å away) move by 0.6 to 0.8 Å inwards, and its nearest Hg (at first 2.69 Å away) moves about 0.45 Å outwards.", "No run was made at a negative charge, since the search stops where PBEsol shows no level of the defect's own for more electrons, so such a state isn't ruled out."]}, "run_times": {"this_property": ["Our DFT code, r²SCAN DFPT permittivity and Born charges with their ground state (8 atoms, 200 k-points, further k-points of its own for the field's response): 2.1 min on 16 vCPUs (Intel Xeon).", "Our DFT code, RPA@r²SCAN dielectric matrix at one q-point with its ground state (8 atoms, 4 k-points, 883 empty bands, 150 eV screening cutoff): 19 s on 16 vCPUs (AMD EPYC).", "Our DFT code, DD-RSH-CAM single point (8 atoms, 75 k-points): 1.8 min on 16 vCPUs (Intel Xeon).", "Our DFT code, DD-RSH-CAM's screened stand-in single point with band energies (8 atoms, 75 k-points, bands at 3 k-points): 2.4 min on 16 vCPUs (Intel Xeon).", "Our DFT code, r²SCAN single point, 2 runs (8 atoms): 6 s (48 k-points) and 11 s (200 k-points) on 4 vCPUs.", "Our DFT code, r²SCAN single point with band energies, 4 runs (8 atoms): from 11 s (120 k-points, bands at 10 k-points) to 35 s (120 k-points, bands at 179 k-points) on 4 vCPUs (Intel Xeon), summing to 83 s.", "Our DFT code, HSE06 single point with band energies (8 atoms, 75 k-points, bands at 3 k-points): 81 s on 16 vCPUs (AMD EPYC).", "Our DFT code, HSE06 single point (8 atoms, 75 k-points): 70 s on 16 vCPUs (AMD EPYC).", "Our DFT code, r²SCAN DFPT permittivity and Born charges with their ground state (8 atoms, 42 k-points): 4.3 min on 4 vCPUs (Intel Xeon 6975P-C).", "Our DFT code, r²SCAN DFPT Γ-point phonons with their ground state (8 atoms, 42 k-points): 33 min on 4 vCPUs (Intel Xeon 6975P-C).", "pydefect, finite-size charge corrections, 7 runs: 2 to 3 s each on 4 vCPUs (AMD EPYC), summing to 18 s.", "Its runs, timed or not, include those on the perfect crystal, and the semilocal search for the defect's structures."]}}